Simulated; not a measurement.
{"formula": "YMg2Ga2", "space_group": "I4/mmm", "property": "electric field gradients and quadrupole couplings", "method": {"name": "r²SCAN", "program": "dft", "known_error": "In our tests on 74 crystals, 83 quadrupole couplings of various elements lay typically 10% from the measured ones, and within 25% four times in five, though small ones can be far off."}, "notes": ["The gradients are for atoms at rest. Vzz is the tensor's principal value of largest size. A coupling is the size of eQVzz/h, for the isotope's tabulated quadrupole moment Q (Stone, IAEA, INDC(NDS)-0833, 2021)."], "caution": "Some of these results are doubtful; see the notes after them.", "values": {"sites": {"Y": {"Vzz_1e21_V_per_m2": 2.98, "asymmetry": 0.0}, "Mg": {"Vzz_1e21_V_per_m2": -0.69, "asymmetry": 0.0, "isotope": "25Mg", "quadrupole_coupling_size_MHz": 3.3, "highest_NQR_line_MHz": 0.99}, "Ga": {"Vzz_1e21_V_per_m2": -0.31, "asymmetry": 0.0, "Vzz_axis": "along c (towards a neighbouring Ga)", "isotope": "69Ga", "quadrupole_coupling_size_MHz": 1.28, "highest_NQR_line_MHz": 0.642}}}, "structure": {"cell": {"a": 4.25, "c": 11.709}, "sites": [["Y", "2a", 0, 0, 0], ["Mg", "4d", 0, 0.5, 0.25], ["Ga", "4e", 0, 0, 0.3973]], "relaxed_in": "r²SCAN", "starting_structure": "a calculated one from the Alexandria database"}, "ground_state": {"method": "r²SCAN", "program": "dft", "energy_above_hull_meV_per_atom": 15, "magnetic_order": "none"}, "notes_on_the_results": {"notes": ["At Ga, a coarser mesh of k-points changes the gradient by 9%.", "By Löwdin's projections, Ga's p orbital along the axis of Vzz holds 1.01 electrons, and the two across it 1.08 each on average. These counts move charge from anions to cations, so they compare only between sites with like neighbours, and to about 0.03 electron. In our tests an imbalance of under 0.2 electron followed the gradient poorly.", "At Y and Mg, a coarser mesh of k-points may change the gradient by up to a quarter, or by 0.04 × 10²¹ V/m² where it is small."]}, "run_times": {"this_property": ["r²SCAN single point with electric field gradients, 2 runs (5 atoms): 14 s (1,944 k-points) and 22 s (4,000 k-points) on 4 vCPUs (AMD EPYC).", "r²SCAN single point (5 atoms, 864 k-points): 10 s on 4 vCPUs (AMD EPYC).", "Together these used 3.1 vCPU-minutes."]}}